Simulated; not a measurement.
{"formula": "LaMn3Cr4O12", "space_group": "Im-3", "property": "surface energy and band edges", "of": {"face": "(1 0 0)", "terminations": ["LaMn3O4, with 2 O at 1.31 Å beneath it as cut", "2 O, with 2 O at 0.09 Å and 4 Cr at 0.54 Å beneath it as cut"]}, "method": {"name": "r²SCAN+U (U = 1.7 eV on Mn and 1 eV on Cr) on a slab, with HSE06 for the band edges that are marked so", "program": "dft"}, "notes": ["The cut breaks 7.3 Cr–O (1.98 Å), 7.3 La–O (2.64 Å) and 7.3 Mn–O (1.93 Å) bonds per nm², besides 7.3 Mn–O (2.78 Å) contacts, for the two new faces together.", "The slab's two sides differ, so its energy and stress are their means, and any pair of numbers is in the order of the terminations.", "The slab is bare and stoichiometric. A learned potential (PET-OMat) chose its cut and starting positions, from which r²SCAN+U relaxed it, with its middle held.", "The remaining notes are on the crystal's structure and ground state.", "In our tests on oxides, the gap in r²SCAN with a U missed measured ones by 0.5 eV on average, and was about as often too wide as too narrow.", "r²SCAN+U can choose the wrong magnetic order, or give one to a crystal that really has none."], "caution": "Some of these results are doubtful; see the notes after them.", "values": {"mean_surface_energy_J_per_m2": null, "ionisation_energy_eV": null, "electron_affinity_eV": null}, "structure": {"cell": {"a": 7.409}, "sites": [["La", "2a", 0, 0, 0], ["Mn", "6b", 0, 0.5, 0.5], ["Cr", "8c", 0.25, 0.25, 0.25], ["O", "24g", 0, 0.1772, 0.3098]], "relaxed_in": "r²SCAN+U (U = 1.7 eV on Mn and 1 eV on Cr)", "starting_structure": "a calculated one from the Materials Project", "slab": {"atoms": 120, "thickness_A": 22.2, "surface_cell": {"a": 7.41, "b": 7.41, "gamma": 90.0}}}, "ground_state": {"method": "r²SCAN+U", "program": "dft", "energy_above_hull_meV_per_atom": 0, "magnetic_order": "antiferromagnetic"}, "notes_on_the_results": {"notes": ["The slab, or the cell that it's set against, may not have kept the crystal's state of spins and orbitals, since the slab has under a quarter of that cell's gap. So its figures are unreliable, and none is given as a value.", "In the slab's middle, the orbitals that have a U started from the crystal's own filling. Near its faces they went on from a thinner slab's, which had started from that too. The free atoms were slightly shaken. Some or all of the outer Cr and Mn ions ended in another filling than the crystal's. The outer ions' other fillings weren't searched, and one may lie lower."], "on_the_method": {"known_error": "None applies, since it gives no value."}}, "run_times": {"this_property": ["The learned potential PET-OMat, first guess at the structure, which DFT may not use (40 atoms): 10 s on 4 vCPUs (AMD EPYC).", "The learned potential PET-OMat, screening and relaxations of candidate slabs, 6 runs: from 12 s (at most 96 atoms) to 4.8 min (at most 200 atoms, 4 faces) on 16 vCPUs, summing to 16 min.", "r²SCAN+U single point, 14 runs (spin-polarised): from 26 s (40 atoms, 84 k-points) to 25 min (240 atoms, 4 k-points, cell with vacuum) on 16 vCPUs, summing to 90 min.", "r²SCAN+U single point, 4 runs (40 atoms, spin-polarised): from 47 s (36 k-points) to 75 s (33 k-points) on 4 vCPUs, summing to 3.7 min.", "r²SCAN+U single point, 6 runs (spin-polarised, cell with vacuum): from 21 min (320 atoms, 3 k-points) to 2.2 h (240 atoms, 30 k-points) on 32 vCPUs (Intel Xeon), summing to 7.8 h.", "r²SCAN+U relaxation in a fixed cell, 8 runs (spin-polarised): from 87 s (40 atoms, 30 k-points, 5 steps) to 14 min (120 atoms, 9 k-points, cell with vacuum, 6 steps) on 16 vCPUs, summing to 45 min.", "r²SCAN+U single point with band energies, 2 runs (120 atoms, spin-polarised, cell with vacuum): 12 min (16 k-points, bands at 20 k-points) and 24 min (12 k-points, bands at 17 k-points) on 16 vCPUs.", "r²SCAN+U single point with band energies (40 atoms, 3×3×3 k-mesh, bands at 1 k-point, spin-polarised): 24 s on 4 vCPUs (AMD EPYC).", "HSE06 single point with band energies (40 atoms, 3×3×3 k-mesh, bands at 1 k-point, spin-polarised): 67 s on 32 vCPUs (Intel Xeon).", "HSE06 single point, unfinished (80 atoms, 6 k-points, spin-polarised, cell with vacuum): 20 h on 32 vCPUs (Intel Xeon).", "HSE06 single point (80 atoms, 9 k-points, spin-polarised, cell with vacuum): 3.5 h on 32 vCPUs (Intel Xeon).", "Together these used 1053 vCPU-hours.", "These runs were for 6 cuts of its faces together."]}}